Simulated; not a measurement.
{"series": "Exchange of acac in M(acac)(C2H4)2 with NH3, in the gas", "what_changes": "the central atom, M", "about": "These values are gathered from the members' own records, and the series may have further members that aren't given here. A pair of members is compared in the methods that have both. The methods disagree on it if two put it in opposite orders, each by more than any stated margin, and it's otherwise too close to tell if one is within that margin. Signs are counted likewise. A percentage is null where the mean size is within the margin. Agreement between methods doesn't show that they're right.", "quantities": [{"quantity": "the reaction's enthalpy at 298 K, in kJ/mol", "methods_and_checks": ["Single points, in Gaussian bases, on PBE0-D3(BJ) structures, with shared vibrational and spin–orbit terms. CCSD(T) is in a triple-zeta basis, with MP2's correction to quadruple zeta. A member may never have been made. The check that follows covers only the members that are marked as within it. On 30 measured exchange enthalpies (nearly all the mean, per ligand, of replacing all of a centre's halides, methyls or hydrides with HF or water), ωB97M-V is off by a mean of 5 kJ/mol (11%), and passes the marks that were set beforehand."], "members": [{"member": "Co(acac)(C2H4)2", "note": "The methods disagree on the spin of Co(acac)(C2H4)2: the singlet is lower in ωB97M(2). Every value is for the triplet. CCSD(T) is unsure for Co(NH2)(C2H4)2, whose T1 diagnostic is 0.044.", "ωB97M-V": 125.5, "PBE0-D3(BJ)": 116.8, "r²SCAN-D4": 115.6, "ωB97M(2)": 121.9, "CCSD(T)": 131.6}, {"member": "Rh(acac)(C2H4)2", "ωB97M-V": 172.6, "PBE0-D3(BJ)": 158.1, "r²SCAN-D4": 164.7, "ωB97M(2)": 180.8, "CCSD(T)": 174.2}], "agreement": {"margin": 4.0, "all methods": {"on_each_member's_sign": {"agree": 2, "disagree": 0}, "on_each_pair's_order": {"agree": 1, "disagree": 0}}, "PBE0-D3(BJ) against ωB97M-V": {"on_each_member's_sign": {"agree": 2, "disagree": 0}, "on_each_pair's_order": {"agree": 1, "disagree": 0}, "mean_difference": -11.6, "mean_absolute_difference_as_percent_of_the_mean_size": 7.8, "mean_absolute_difference_in_changes_between_members_as_percent_of_their_mean_size": 12.3}, "r²SCAN-D4 against ωB97M-V": {"on_each_member's_sign": {"agree": 2, "disagree": 0}, "on_each_pair's_order": {"agree": 1, "disagree": 0}, "mean_difference": -8.9, "mean_absolute_difference_as_percent_of_the_mean_size": 6.0, "mean_absolute_difference_in_changes_between_members_as_percent_of_their_mean_size": 4.2}, "ωB97M(2) against ωB97M-V": {"on_each_member's_sign": {"agree": 2, "disagree": 0}, "on_each_pair's_order": {"agree": 1, "disagree": 0}, "mean_difference": 2.3, "mean_absolute_difference_as_percent_of_the_mean_size": 4.0, "mean_absolute_difference_in_changes_between_members_as_percent_of_their_mean_size": 25.1}, "CCSD(T) against ωB97M-V": {"on_each_member's_sign": {"agree": 2, "disagree": 0}, "on_each_pair's_order": {"agree": 1, "disagree": 0}, "mean_difference": 3.85, "mean_absolute_difference_as_percent_of_the_mean_size": 2.6, "mean_absolute_difference_in_changes_between_members_as_percent_of_their_mean_size": 9.6}}}]}